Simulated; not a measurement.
{"formula": "Sr2YRh4Sb3", "space_group": "P-4m2", "property": "optical response and colour of a metal", "method": {"name": "r²SCAN", "program": "dft", "known_error": "In our tests on 21 metals, its reflectance near 633 nm missed the measured one by 4 percentage points in the median, but by 19 to 28 in copper, TiN and AuAl₂, and in an earlier test by 38 in VN."}, "notes": ["The spectrum is that of independent particles, without local fields or spin–orbit coupling. The free electrons' damping isn't calculated, but taken as 0.1 eV. The transitions between bands are smeared by 0.1 eV, and their lifetimes, which would smooth peaks and dips, are left out.", "A reflectance is a flat surface's at normal incidence, and the colour is that of its mirror reflection in daylight. They and ε are means over polarisations. The film is free-standing and has that mean ε, and the sunlight is AM1.5G. The sphere is far smaller than the wavelength, and a value for a range is a mean over photon energy. The dip is the lowest clear local minimum from 390 to 750 nm, and its place is only rough.", "The lowest plasmon is taken as the first energy at which ε₁ rises through zero with an ε₂ under 2, or under 5 if that zero is sharp. The strongest peak of energy loss can lie far higher. Over 8 eV ε₁ often grazes zero, so the plasmon can be many eV wide, and another zero could have counted. Its energy hasn't been tested against measurement."], "values": {"unscreened_plasma_energy_of_free_electrons_eV": 2.63, "least_unscreened_plasma_energy_over_polarisations_eV": 2.58, "polarisation_of_plasmon_and_onset": "none, as they are those of the mean ε", "lowest_plasmon_eV": 13.78, "interband_onset_eV": null, "reflectance_percent": {"450 nm": 44, "550 nm": 42, "633 nm": 49, "650 nm": 48}, "permittivity_at_633_nm": {"ε1": 2.8, "ε2": 11}, "dip_in_reflectance": {"wavelength_nm": 480, "reflectance_percent": 41}, "interband_ε2": {"0.5 eV": 41, "0.75 eV": 37, "1 eV": 29, "1.25 eV": 18, "1.5 eV": 12, "2 eV": 11, "3 eV": 12, "5 eV": 6.5}, "colour_CIELAB": {"L*": 72, "a*": 4, "b*": 0, "C*": 4}, "sunlight_absorbed_by_an_opaque_piece_percent": 51, "daylight_through_a_10_nm_film_percent": 35, "width_of_hyperbolic_range_eV": 0.0, "absorption_of_a_small_sphere_in_water_um2_per_um3": {"400 to 700 nm": 17, "700 to 1350 nm": 7.4}, "mean_interband_ε2_from_800_to_2500_nm": 26}, "structure": {"cell": {"a": 4.454, "c": 11.329}, "sites": [["Sr", "2g", 0, 0.5, 0.2639], ["Y", "1a", 0, 0, 0], ["Rh", "1c", 0.5, 0.5, 0.5], ["Rh", "1d", 0, 0, 0.5], ["Rh", "2g", 0, 0.5, 0.8559], ["Sb", "1b", 0.5, 0.5, 0], ["Sb", "2g", 0, 0.5, 0.6269]], "relaxed_in": "r²SCAN", "starting_structure": "a calculated one from the Alexandria database"}, "ground_state": {"method": "r²SCAN", "program": "dft", "energy_above_hull_meV_per_atom": 18, "magnetic_order": "none"}, "notes_on_the_results": {"notes": ["The free electrons' plasma energy is 2.63 eV (2.7 across c and 2.6 along c). The mean ε₁ first rises through zero at 1.46 eV, but with an ε₂ of 13 that is too damped to count as a plasmon. The lowest zero that is sharp, or has little loss, is the plasmon at 13.78 eV.", "The mean ε₂ of the transitions between bands is already over 1 at 0.3 eV, the lowest energy that is looked at, so no onset is given. A clear window, in which it stays under 1 just above the plasmon, is looked for only where the plasmon lies under 5 eV.", "At 633 nm, by axis, ε is 9.0 + 12i across c and −9.6 + 9.3i along c. Depending on the polarisation, it reflects 39% across c and 68% along c, a contrast of 29 points.", "The absorption of a small sphere of it in water has no strong, clear peak between 0.5 and 5 eV, but rises to 57 μm² per μm³ by 5 eV. The sphere's plasmon needs ε₁ near −3.5 and a small ε₂.", "From 1.13 eV to 2.22 eV, ε₁ is negative for one polarisation and positive for another, and that is the widest of several such stretches. But to count as hyperbolic it has to be larger in size than ε₂ in both, and no such range is 0.05 eV wide. Within that stretch it comes nearest at 1.92 eV, where ε is 8.7 + 11i across c and −11 + 12i along c."]}, "run_times": {"this_property": ["r²SCAN single point with independent-particle optics (10 atoms, 256 k-points, 128-point k-mesh for the optics, 173 bands, k·p interpolation between the k-points): 2.2 min on 4 vCPUs (AMD EPYC)."]}}